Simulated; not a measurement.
{"formula": "HgUCl4", "space_group": "C2/c", "property": "magnetic ground state among collinear orders", "method": {"name": "r²SCAN+rVV10", "program": "dft", "known_error": "On compounds of Ce, Yb and the actinides in our tests, it told rightly whether a magnet has a net moment or is an antiferromagnet in 29 of 41, and gave moments to 30 of 43 that have no magnetic order. Its competing phases and elements may have used any of our builds. Put on one zero, their energies agreed within 0.13 meV per atom in nine of ten, but about one magnetic run in fifty ended in another state."}, "notes": ["The moments are spins alone, and a site's is that within a sphere whose radius is about 0.4 of its atom's shortest bond.", "A label such as Cl1 counts that element's sites, in the structure's order.", "The values with spin–orbit coupling rest on a further run, with no atom moved and the spins started along c. All the others leave it out. A small change in an actinide's spin doesn't show that the coupling matters little.", "A partly filled 5f shell has several states in r²SCAN, and a calculation can end in one that is up to 0.1 eV per atom above the lowest, with another gap and another ranking of the magnetic orders. In our tests against measurement, r²SCAN bound uranium's fluorides and chlorides too strongly, by 0.06 to 0.24 eV per atom, and most at its highest valences.", "The moments on uranium are the spins alone, without the orbital moment, which opposes the spin and is usually as large or larger. The real moments on uranium, and their order, may be quite different, or they may vanish.", "r²SCAN puts the filled 5f levels of uranium too high and the empty ones too low, so the real gap may be much wider than r²SCAN's, as it was by 1.5 to 2 eV in our tests of three dioxides.", "With spin–orbit coupling a gap in r²SCAN+rVV10 is usually too narrow, so it needn't be nearer the real one than the gap without."], "caution": "Some of these results are doubtful; see the notes after them.", "structure": {"cell": {"a": 18.587, "b": 6.192, "c": 7.559, "beta": 113.91}, "sites": [["Hg", "4e", 0, 0.0289, 0.25], ["U", "4c", 0.25, 0.25, 0], ["Cl", "8f", 0.132, 0.4926, 0.8846], ["Cl", "8f", 0.1807, 0.0004, 0.1806]], "relaxed_in": "r²SCAN+rVV10", "starting_structure": "a calculated one from the Alexandria database"}, "values": {"magnetic_order": "ferromagnetic", "kind_of_order_is_decided_in_this_method": false, "net_moment_μB_per_formula_unit": 2.0, "magnetisation_T": 0.12, "site_moments_μB": {"U": 1.87, "Cl1": -0.06}, "with_spin_orbit": {"sizes_of_spin_moments_μB": {"U": 1.75}, "net_spin_moment_μB_per_formula_unit": 1.89}, "without_it_on_the_same_k_points": {"sizes_of_spin_moments_μB": {"U": 1.87}, "net_spin_moment_μB_per_formula_unit": 2.0}, "list_of_orders": [{"order": "spins opposed in none of the U–U pairs at 4.89 Å, none at 6.19 Å and all at 8.50 Å", "energy_meV_per_magnetic_atom": -0.1}, {"order": "parallel spins", "energy_meV_per_magnetic_atom": 0}, {"order": "spins opposed in half of the U–U pairs at 4.89 Å, all at 6.19 Å and none at 8.50 Å", "energy_meV_per_magnetic_atom": 2.5}, {"order": "spins opposed in half of the U–U pairs at 4.89 Å, all at 6.19 Å and all at 8.50 Å", "energy_meV_per_magnetic_atom": 2.5}, {"order": "spins opposed in all of the U–U pairs at 4.89 Å, none at 6.19 Å and all at 8.50 Å", "energy_meV_per_magnetic_atom": 6.1}]}, "ground_state": {"method": "r²SCAN+rVV10", "program": "dft", "energy_above_hull_meV_per_atom": 141}, "notes_on_the_results": {"notes": ["By their coarse meshes of k-points, the list's energies can be several meV off.", "The crystal's structure is within 0.1 Å of space group Imma.", "The crystal's strongest bonds, judged by their lengths, formed layers before its relaxation, and now form a three-dimensional network.", "The magnetic order is undecided, since the lowest states are too close to rank with confidence. One of them has opposed spins and no net moment, and the values are for another.", "This is the lowest state found from 15 collinear starts. The list's distances and energies, per U, are from rougher runs with fewer k-points, on the structure relaxed from parallel spins. With the two compared states relaxed and with the full k-points, the best other state lies within 0.1 meV per U of it. The list leaves out further states, from +2.6 up."]}}